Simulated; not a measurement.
{"film": "amorphous InGaZnO₄ of low density (5.53 g/cm³)", "defect": "an oxygen vacancy", "method": "Plane-wave PAW DFT in VASP 6.6.1, with the potentials In_d, Ga_d_GW, Zn, O and H, at 450 eV, in a periodic amorphous cell of about 72 metal atoms, made self-consistent at the one k-point (¼, ¼, ¼). Each run begins with a rough one in PBEsol, which in a charged cell gives a BRMIX warning, as it starts from neutral atoms. Every run is a single point at a structure that r²SCAN relaxed in our DFT code, in a cell that a learned potential had quenched. A defect's structure is a minimum from a search about one site. It needn't be the lowest there, nor its charge the stable one. The cell has one defect for about 100 O, and a uniform background cancels any charge. Its O are matched to the perfect film's by the least movement, which also names any vacant site, and a distance from the defect is from the nearest of that site and its H. r²SCAN and LAK are meta-GGAs, and HSE06 is a screened hybrid. A quadrupole coupling, as NMR sees it, is C_Q = eQV_zz/h, where V_zz is the largest principal value in size of the electric field gradient at the nucleus, with the atoms at rest and no spin. η is that tensor's asymmetry, from 0 to 1, and near 1 the sign of C_Q means little. Q is 2.85783 for ²H, −25.58 for ¹⁷O, 772 for ¹¹⁵In, 107 for ⁷¹Ga and 122 for ⁶⁷Zn, in mb (Pyykkö, Mol. Phys. 116, 1328, 2018), the last good to 8%. The cores are frozen, so their polarisation is left out. The atoms described are any H, any hydroxyl's O, the nearest metal to any H on metal and, where electrons are trapped, the nearby metal or pair of metals whose spheres gain most s electrons in r²SCAN. Beside an H, those must also match the metals that hold the electrons in our DFT code. If that leaves no O or no metal, the most changed one is added, which is that within 4 Å whose 1s level the defect moves most, up or down. In, Ga and Zn count as bonded to O within 2.65, 2.35 and 2.5 Å, and to H within 2.45, 2.2 and 2.25, and H to O within 1.3.", "film's_making": "The film is modelled by 8 cubic, periodic and stoichiometric cells of 168 atoms, with no surface and no hydrogen of their own. A learned potential cooled each from a melt, at 10 K/ps from 1,900 to 700 K, in a swollen box that it then released, which left it less dense, with wider voids. r²SCAN relaxed the cells to zero pressure, though a cube keeps a shear stress of about 1 GPa, and aged them: it put a vacancy (neutral, and +2) or a proton at each O, or a hydride beside each metal atom, relaxed, undid that and relaxed again, and kept any form that was over 0.04 eV lower with no O–O or metal–metal bond. A wider search can still find lower ones. A sputtered or ALD film isn't made so, and its structure may differ.", "known_errors": "Against PySCF's r²SCAN with all electrons in 11 small molecules, the gradients at In, Ga and Zn were on average 10 to 12% too small with the usual potentials, and 2 to 4% with semicore ones, which free the next s and p shells. With either they were about 4% too small at O, and 3% too large at H. In four cells of amorphous InGaZnO₄, semicore potentials raised In's by 10%, Ga's by 9% and Zn's by 4%. No value here is corrected for that. In five defects' cells with the usual potentials, a cutoff of 600 eV or four k-points moved an element's in r²SCAN by under 1% on average. No larger cell was tried, and no second code has repeated a film.", "lab_check": "Against seven measured couplings of Zn, Ga and O in crystalline oxides and hydroxides, r²SCAN's median miss was 20%, which misses our bar of 15%, LAK's 20% and HSE06's 18%. r²SCAN's were 20 to 26% too small at three Ga, 43% at the one Zn, and up to 17% too large at three O. With semicore potentials, which we tried afterwards, its median miss was 18%. We found none at In or H, or in a film.", "series": "Quadrupole couplings: oxygen vacancies in amorphous InGaZnO₄ of low density (5.53 g/cm³)", "cell": {"name": "cell 4, site 141", "atoms_with_no_defect": "In24 Ga24 Zn24 O96", "side_Å": 13.16, "film's_density_g/cm³": 5.53}, "charge": "+2", "metals_about_the_vacant_site_in_the_perfect_film": "InGaZn", "atoms_within_4_Å_of_the_defect_or_described_below,_by_their_numbers_in_this_cell,_xyz_in_Å": "the vacant site: 0.00 0.00 0.00; O 118: 0.70 -0.03 -1.49; Ga 26: -0.97 0.70 -1.34; Zn 52: 1.79 0.22 0.02; O 159: -2.12 -0.33 -0.26; In 7: -1.18 -1.36 1.23; O 119: -0.81 2.32 -0.50; O 84: -1.29 0.47 2.32; Zn 49: -0.99 2.23 1.34; O 115: 0.39 -2.67 0.91; O 140: 2.63 -0.86 1.32; O 104: 2.57 1.97 0.09; Zn 55: 1.13 -1.36 -2.78; Zn 48: 0.43 0.68 3.33; O 98: 0.74 2.43 2.36; O 89: -2.10 0.78 -2.78; O 106: 0.35 -3.02 -1.91; O 144: 0.49 -1.21 3.42; Ga 41: 1.19 -3.65 -0.44; In 10: 1.87 -2.45 2.47", "nuclei": [{"nucleus": "¹⁷O of atom 115", "is": "the most changed O within 4 Å", "neighbours_(and_how_many_O_each_metal_has)": "Ga at 1.85 Å (4 O), In at 2.07 Å (4 O), In at 2.16 Å (5 O)", "from_the_defect_Å": 2.84, "in_the_perfect_film": "Ga at 1.83 Å (4 O), In at 2.13 Å (5 O), In at 2.13 Å (5 O)", "moved_from_there_Å": 0.16, "in_the_perfect_film_in_r²SCAN": {"C_Q_MHz": 5.87, "η": 0.51}, "C_Q_MHz": {"r²SCAN": -6.04, "LAK": -5.71, "HSE06": -6.27}, "η": {"r²SCAN": 0.98, "LAK": 0.94, "HSE06": 0.98}}, {"nucleus": "¹¹⁵In of atom 7", "is": "the most changed metal within 4 Å", "neighbours": "O at 2.04, 2.07, 2.13 and 2.14 Å; nearest metal Ga at 3.05 Å", "from_the_defect_Å": 2.18, "in_the_perfect_film": "O at 2.07, 2.10, 2.13, 2.21 and 2.23 Å; nearest metal Ga at 3.09 Å", "moved_from_there_Å": 0.09, "in_the_perfect_film_in_r²SCAN": {"C_Q_MHz": 125, "η": 0.84}, "C_Q_MHz": {"r²SCAN": 332, "LAK": 327, "HSE06": 351}, "η": {"r²SCAN": 0.56, "LAK": 0.57, "HSE06": 0.58}}], "other_atoms_within_4_Å": {"columns": "the atom (and its neighbours), its distance from the defect in Å, C_Q in MHz in the perfect film in r²SCAN, the same here in r²SCAN, LAK and HSE06, and η here in r²SCAN", "rows": ["O 118 (GaZn2, was Ga2Zn) 1.65 5.59 5.77 5.38 5.94 0.08", "Ga 26 (4 O) 1.80 18.1 12.5 12.6 13.1 0.71", "Zn 52 (3 O, was 4 O) 1.80 37.4 55.6 56.3 56.0 0.18", "O 159 (In2Ga, was In3) 2.16 3.65 6.83 6.46 7.06 0.65", "O 119 (GaZn2) 2.51 5.38 5.49 5.13 5.68 0.38", "O 84 (InGaZn2) 2.69 -1.99 -3.09 -2.98 -3.23 0.81", "Zn 49 (4 O) 2.78 -26.4 -26.4 -26.5 -27.7 0.76", "O 140 (InGaZn) 3.06 4.35 4.36 4.03 4.51 0.47", "O 104 (GaZn2) 3.23 3.97 4.54 4.14 4.74 0.70", "Zn 55 (4 O) 3.30 21.6 -23.0 -23.1 -23.9 0.53", "Zn 48 (4 O) 3.43 33.8 33.5 34.1 33.9 0.41", "O 98 (Zn4, was Zn5) 3.47 2.78 3.40 3.20 3.51 0.36", "O 89 (InGaZn) 3.56 6.22 5.05 4.71 5.22 0.12", "O 106 (InGaZn) 3.59 5.36 -5.17 -4.85 -5.44 0.82", "O 144 (InGaZn) 3.66 3.69 -3.67 -3.51 3.79 0.98", "Ga 41 (4 O) 3.86 20.5 20.2 20.3 21.0 0.77", "In 10 (5 O) 3.95 -267 267 263 283 0.97"]}, "run_times": ["r²SCAN ground state, with core levels and field gradients, in VASP, 2 runs (167 to 168 atoms): 605 to 1,118 s each on 16 vCPUs (AMD EPYC, Intel Xeon).", "LAK ground state, with core levels and field gradients, in VASP (167 atoms): 1,018 s on 16 vCPUs (AMD EPYC).", "HSE06 ground state, with core levels and field gradients, in VASP (167 atoms): 3,932 s on 16 vCPUs (AMD EPYC)."]}